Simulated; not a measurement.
{"formula": "MnPt15Zn4", "space_group": "P4/mmm", "property": "relaxed structure and formation energy", "method": {"name": "r²SCAN", "program": "our DFT code", "known_error": "On magnetic metals in our tests, it missed measured formation enthalpies by 0.08 eV per atom and volumes by 2% on average. Its competing phases and elements may have used any of our builds. Put on one zero, their energies agreed within 0.13 meV per atom in nine of ten, but about one magnetic run in fifty ended in another state."}, "notes": ["A learned potential took the relaxation's first steps, and DFT finished it. No distortion of lower symmetry was looked for, except any that an order of spins or orbitals brings, so the crystal may be unstable against one.", "The values with spin–orbit coupling rest on a further run, with no atom moved and the spins started along c. All the others leave it out. In our tests on six compounds, our DFT code and VASP differed by 0.01 eV per atom on average in the coupling's effect on the formation energy.", "The hull is built from a list of measured and predicted phases of these elements, in the same method. Most of those were relaxed by a learned potential and then loosely by DFT, which in a few left the potential's cell as it was.", "In our tests the cohesive energies of 22 transition metals missed by 0.4 eV per atom on average, and a compound carries its elements' errors in proportion.", "The states at the Fermi level are averaged over about 0.1 eV.", "A label such as Pt1 counts that element's sites, in the structure's order.", "The formation energy is relative to antiferromagnetic δ-Mn (lower in r²SCAN than its usual form), fcc Pt and hcp Zn.", "Our list of phases has no other structure of this formula, so none was compared.", "r²SCAN can give a metal moments that are too large, or that the real one lacks, and can choose the wrong order."], "caution": "Some of these results are doubtful; see the notes after them.", "values": {"formation_energy_eV_per_atom": -0.397, "energy_above_hull_meV_per_atom": 0, "cohesive_energy_eV_per_atom": 5.11, "band_gap_eV": 0.0, "states_at_fermi_level_per_eV_per_atom": 0.8, "unenhanced_sommerfeld_coefficient_mJ_per_K2_per_mol_of_atoms": 1.88, "density_g_per_cm3": 18.19, "volume_Å3_per_atom": 14.8, "magnetic_order": "ferromagnetic", "kind_of_order_is_decided_in_this_method": false, "net_moment_μB_per_formula_unit": 4.16, "formation_energy_with_spin_orbit_eV_per_atom": -0.372, "band_gap_with_spin_orbit_eV": 0.0, "states_at_fermi_level_with_spin_orbit_per_eV_per_atom": 0.87, "dimensions_of_bonding": 3, "is_polar": false, "nearest_neighbours_Å": {"Pt–Zn": 2.74, "Pt–Pt": 2.75, "Mn–Pt": 2.76}, "neighbours": {"Mn": "12 Pt at 2.76 Å [cuboctahedron]", "Pt1": "4 Mn at 2.76 Å and 8 Pt at 2.76 Å [cuboctahedron]", "Pt2, Pt3, Pt4 and Pt6": "4 Zn at 2.74 to 2.76 Å and 8 Pt at 2.75 to 2.76 Å [cuboctahedron]", "Pt5": "8 Pt (2 at 2.75 and 6 at 2.76 Å), 2 Mn at 2.76 Å and 2 Zn at 2.77 Å [cuboctahedron]", "Zn1 and Zn2": "12 Pt at 2.74 to 2.77 Å [cuboctahedron]"}, "shortest_distances_of_other_pairs_Å": {"Zn–Zn": 3.87, "Mn–Mn": 3.9, "Mn–Zn": 3.92}, "lowest_mixture_of_other_formulas": [{"formula": "Pt3Zn", "space_group": "Pm-3m", "share_of_atoms": 0.6, "formation_energy_eV_per_atom": -0.364, "structure_is_from": "the Materials Project"}, {"formula": "MnPt6Zn", "space_group": "P4/mmm", "share_of_atoms": 0.4, "formation_energy_eV_per_atom": -0.447, "structure_is_from": "Alexandria"}], "energy_above_that_mixture_meV_per_atom": 0}, "structure": {"cell": {"a": 3.9, "c": 19.466}, "sites": [["Mn", "1a", 0, 0, 0], ["Pt", "1c", 0.5, 0.5, 0], ["Pt", "2e", 0, 0.5, 0.5], ["Pt", "2h", 0.5, 0.5, 0.2001], ["Pt", "2h", 0.5, 0.5, 0.4], ["Pt", "4i", 0, 0.5, 0.1003], ["Pt", "4i", 0, 0.5, 0.3002], ["Zn", "2g", 0, 0, 0.2011], ["Zn", "2g", 0, 0, 0.4002]], "relaxed_in": "r²SCAN", "before_relaxation": {"source": "a calculated one from the Alexandria database", "space_group": "P4/mmm", "cell": {"a": 3.921, "c": 19.736}, "sites": [["Mn", "1a", 0, 0, 0], ["Pt", "1c", 0.5, 0.5, 0], ["Pt", "2e", 0, 0.5, 0.5], ["Pt", "2h", 0.5, 0.5, 0.1993], ["Pt", "2h", 0.5, 0.5, 0.3998], ["Pt", "4i", 0, 0.5, 0.0992], ["Pt", "4i", 0, 0.5, 0.2997], ["Zn", "2g", 0, 0, 0.2004], ["Zn", "2g", 0, 0, 0.3999]]}}, "notes_on_the_results": {"notes": ["The relaxed crystal is itself among the listed phases, one from Alexandria.", "The magnetic order is undecided, since the lowest states are too close to rank with confidence."]}, "run_times": {"relaxation_and_ground_state": ["The learned potential PET-OMat, first guess at the structure, which DFT may not use (20 atoms): 7 s on 4 vCPUs (AMD EPYC).", "Our DFT code, r²SCAN single point (20 atoms, 32 k-points, spin-polarised): 44 s on 4 vCPUs (Intel Xeon).", "Our DFT code, r²SCAN single point, 13 runs (spin-polarised): from 12 s (20 atoms, 162 k-points, light settings) to 1.7 min (40 atoms, 392 k-points) on 16 vCPUs, summing to 8.7 min.", "Our DFT code, r²SCAN relaxation, 4 runs (spin-polarised): from 22 s (20 atoms, 128 k-points, 5 steps) to 3.0 min (40 atoms, 392 k-points, 4 steps) on 16 vCPUs, summing to 6.7 min.", "Our DFT code, r²SCAN single point with band energies (20 atoms, 784 k-points, bands at 111 k-points, spin-polarised): 75 s on 16 vCPUs (AMD EPYC).", "Our DFT code, r²SCAN single point with density of states (20 atoms, 98 k-points, 784-point k-mesh for the density of states, spin-polarised): 29 s on 16 vCPUs (AMD EPYC).", "Our DFT code, r²SCAN+SOC single point with density of states (20 atoms, 98 k-points, 784-point k-mesh for the density of states): 2.4 min on 16 vCPUs (Intel Xeon).", "Together these used 5.3 vCPU-hours."]}}